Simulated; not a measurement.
{"formula": "SrCa3F8", "space_group": "Pm-3m", "property": "spin–orbit splittings at the band edges", "method": {"name": "r²SCAN with spin–orbit coupling", "program": "dft", "known_error": "In our tests on 11 semiconductors with no atom heavier than tellurium, r²SCAN's split-off energies were typically 5% under the measured ones (in Carrier and Wei, arXiv:cond-mat/0403409), while its gaps are usually too narrow, and its spin splittings have had only one test against measurement (Sakano et al., arXiv:1205.3005)."}, "notes": ["The bands, and so the gap, were made self-consistent with spin–orbit coupling, with no atom moved.", "The crystal has an inversion, which with time reversal keeps every level twofold, so no band's spins are split.", "The remaining notes are on the crystal's structure and ground state.", "The gap of a halide in r²SCAN is typically 25 to 35% too narrow, by our tests."], "structure": {"cell": {"a": 5.531}, "sites": [["Sr", "1a", 0, 0, 0], ["Ca", "3c", 0, 0.5, 0.5], ["F", "8g", 0.2561, 0.2561, 0.2561]], "relaxed_in": "r²SCAN", "starting_structure": "a calculated one from the Alexandria database"}, "values": {"r²SCAN_gap_without_the_coupling_eV": 7.78, "r²SCAN_gap_with_the_coupling_eV": 7.78, "valence_top_at": "Γ", "conduction_bottom_at": "Γ", "valence_spin_splitting_meV": 0, "valence_spin_splitting_coefficient_α_eV_Å": 0, "conduction_spin_splitting_meV": 0, "conduction_spin_splitting_coefficient_α_eV_Å": 0}, "ground_state": {"method": "r²SCAN", "program": "dft", "energy_above_hull_meV_per_atom": 13, "magnetic_order": "none"}, "notes_on_the_results": {"notes": ["Without the coupling, neither edge is a threefold level that lies clear of the other bands, so no split-off energy is given."]}, "run_times": {"this_property": ["r²SCAN+SOC single point with band energies (12 atoms, 54 k-points, with a search for the band edges over many further k-points): 7 s on 16 vCPUs (AMD EPYC)."]}}